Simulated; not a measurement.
{"formula": "VBr2", "space_group": "P-3m1", "property": "orbital make-up of the electronic states", "method": {"name": "r²SCAN+U+rVV10 (U = 1 eV on V), with Löwdin's projections of the states", "program": "our DFT code", "known_error": "In our tests on eleven compounds of Cr to Ni, VASP's U, which acts on other orbitals than our DFT code's, gave the d states 1 to 9 points more of the valence edge, in one made the lowest empty state another band's, and moved the d states' centre up by up to 0.4 eV and the anion's p down by up to 0.6 in the five where those were compared, while another choice of orbitals often changes a share by 10 to 60% of itself."}, "notes": ["Our DFT code projects the states on free atoms' orbitals, made orthogonal by Löwdin's method, and our own script averages over energy, so counts and shares are approximate.", "A shell's centre is the mean energy of the middle 80% of its filled states, over all its element's atoms, and its marks are the means around their 10% and 90% points. Its count includes its share of the bonds, so a formally empty shell has one too.", "Energies are from the valence-band top, and states are counted down to −17 eV. A shell may have gaps between its marks, so its centre is a mean and needn't be a level. Weight in a distant band can pull a mark far out, and the centre too.", "The U lowers the filled states of the shell that it acts on and raises the empty ones, so these figures depend on its size.", "The shares of the highest filled and the lowest empty state are means over any states that are degenerate with them. Those within 0.3 eV can differ, since a flatter band nearby can outweigh that state.", "The rest of the states lies in shells that aren't named, such as most elements' outer s, or in no orbital, as between the atoms. Most metals' empty p shells aren't projected on, so their neighbours' counts and shares take in part of that weight.", "These states are calculated without spin–orbit coupling, which would split Br 4p.", "The remaining notes are on the crystal's structure and ground state.", "A non-collinear magnetic order, of which none was calculated, may be lower.", "In our tests on five chlorides and bromides, the gap in r²SCAN with a U was up to 1.5 eV too narrow.", "r²SCAN+U+rVV10 can choose the wrong magnetic order, or give one to a crystal that really has none."], "caution": "The crystal's structure or ground state is in some doubt; see the notes after the results.", "structure": {"cell": {"a": 3.775, "c": 6.22}, "sites": [["V", "1a", 0, 0, 0], ["Br", "2d", "1/3", "2/3", 0.2415]], "relaxed_in": "r²SCAN+U+rVV10 (U = 1 eV on V)", "starting_structure": "a calculated one from the Materials Project"}, "values": {"filled_shells": {"V 3d": {"electrons_per_atom": 3.7, "centre_eV": -0.88, "lower_mark_eV": -3.7, "upper_mark_eV": -0.1}, "Br 4p": {"electrons_per_atom": 5.4, "centre_eV": -3.3, "lower_mark_eV": -4.7, "upper_mark_eV": -2.1}}, "shares_within_0.3_eV_of_the_valence_band_top_percent": {"V 3d": 87, "Br 4p": 12, "the rest": 1}, "shares_within_0.3_eV_of_the_conduction_band_bottom_percent": {"V 3d": 81, "Br 4p": 14, "the rest": 5}, "shares_of_the_highest_filled_state_percent": {"V 3d": 83, "Br 4p": 16, "the rest": 1}, "shares_of_the_lowest_empty_state_percent": {"V 3d": 83, "Br 4p": 11, "the rest": 6}}, "ground_state": {"method": "r²SCAN+U+rVV10", "program": "our DFT code", "energy_above_hull_meV_per_atom": 0, "magnetic_order": "antiferromagnetic"}, "notes_on_the_results": {"notes": ["The remaining notes are on the crystal's structure and ground state.", "In its magnetic order, a distortion strains the crystal by up to 0.5% and shifts atoms by up to 0.03 Å, which is averaged out in the structure that is given."]}, "run_times": {"this_property": ["Our DFT code, r²SCAN+U+rVV10 single point with density of states (12 atoms, 4×4×4 k-mesh, 9×9×9 k-mesh for the density of states, spin-polarised): 37 s on 16 vCPUs (AMD EPYC)."]}}